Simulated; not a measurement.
{"series": "β-Hydride elimination from NiPr2 in Al(NiPr2)Z2, in the gas", "what_changes": "the ligand Z, which stays", "about": "These values are gathered from the members' own records, and the series may have further members that aren't given here. A pair of members is compared in the methods that have both. The methods disagree on it if two put it in opposite orders, each by more than any stated margin, and it's otherwise too close to tell if one is within that margin. Signs are counted likewise. A percentage is null where the mean size is within the margin. Agreement between methods doesn't show that they're right.", "quantities": [{"quantity": "the reaction's enthalpy at 298 K, in kJ/mol", "methods_and_checks": ["Single points, in Gaussian bases, on PBE0-D3(BJ) structures, with shared vibrational and spin–orbit terms. CCSD(T) is in a triple-zeta basis, with MP2's correction to quadruple zeta. A member may never have been made. The check that follows covers only the members that are marked as within it. On 16 measured enthalpies of reductive elimination (of H2, CH4, SiH4 or a halogen, mostly from groups 13 and 14), ωB97M-V is off by a mean of 11 kJ/mol (3.7%), and passes the marks that were set beforehand."], "members": [{"member": "AlH2(NiPr2) (Z = H)", "ωB97M-V": 160.6, "PBE0-D3(BJ)": 164.9, "r²SCAN-D4": 160.4, "ωB97M(2)": 160.0, "CCSD(T)": 160.4}, {"member": "AlMe2(NiPr2) (Z = Me)", "ωB97M-V": 157.3, "PBE0-D3(BJ)": 160.0, "r²SCAN-D4": 154.7, "ωB97M(2)": 156.0, "CCSD(T)": 157.5}, {"member": "AlCl2(NiPr2) (Z = Cl)", "ωB97M-V": 155.2, "PBE0-D3(BJ)": 159.8, "r²SCAN-D4": 153.3, "ωB97M(2)": 155.1, "CCSD(T)": 155.3}, {"member": "Al(NiPr2)3 (Z = NiPr2, diisopropylamido)", "ωB97M-V": 131.6, "PBE0-D3(BJ)": 130.2, "r²SCAN-D4": 122.1, "ωB97M(2)": 125.4}], "agreement": {"margin": 4.0, "all methods": {"on_each_member's_sign": {"agree": 4, "disagree": 0}, "on_each_pair's_order": {"agree": 4, "disagree": 0, "too_close_to_tell": 2}}, "PBE0-D3(BJ) against ωB97M-V": {"on_each_member's_sign": {"agree": 4, "disagree": 0}, "on_each_pair's_order": {"agree": 4, "disagree": 0, "too_close_to_tell": 2}, "mean_difference": 2.55, "mean_absolute_difference_as_percent_of_the_mean_size": 2.1, "mean_absolute_difference_in_changes_between_members_as_percent_of_their_mean_size": 22.0}, "r²SCAN-D4 against ωB97M-V": {"on_each_member's_sign": {"agree": 4, "disagree": 0}, "on_each_pair's_order": {"agree": 4, "disagree": 0, "too_close_to_tell": 2}, "mean_difference": -3.55, "mean_absolute_difference_as_percent_of_the_mean_size": 2.3, "mean_absolute_difference_in_changes_between_members_as_percent_of_their_mean_size": 32.1}, "ωB97M(2) against ωB97M-V": {"on_each_member's_sign": {"agree": 4, "disagree": 0}, "on_each_pair's_order": {"agree": 4, "disagree": 0, "too_close_to_tell": 2}, "mean_difference": -2.05, "mean_absolute_difference_as_percent_of_the_mean_size": 1.4, "mean_absolute_difference_in_changes_between_members_as_percent_of_their_mean_size": 21.3}, "CCSD(T) against ωB97M-V": {"on_each_member's_sign": {"agree": 3, "disagree": 0}, "on_each_pair's_order": {"agree": 1, "disagree": 0, "too_close_to_tell": 2}, "mean_difference": 0.0333, "mean_absolute_difference_as_percent_of_the_mean_size": 0.1, "mean_absolute_difference_in_changes_between_members_as_percent_of_their_mean_size": null}}}, {"quantity": "the saddle point's enthalpy over the separate reactants at 298 K, in kJ/mol", "methods_and_checks": ["Single points, in Gaussian bases, on PBE0-D3(BJ) structures, with shared vibrational and spin–orbit terms. CCSD(T) is in a triple-zeta basis, with MP2's correction to quadruple zeta. A member may never have been made. The check that follows covers only the members that are marked as within it. A check on 9 measured activation energies (of β-hydride elimination from alkyls of B, Al and Ga, and of the decay of SiH4, Si2H6 and GeH4) missed its marks, as only 5 gave a saddle in PBE0. With ωB97M-V added for such saddles, 9 of the same cases give one, and ωB97M-V is off by a mean of 10 kJ/mol (6.3%), and most on Si2H6, whose saddle lies under its products. Its changes between like molecules are 83% off, and too few are clear for a verdict."], "members": [{"member": "AlH2(NiPr2) (Z = H)", "note": "In enthalpy the saddle lies below the separate products, so parting those takes more than this barrier.", "ωB97M-V": 125.3, "PBE0-D3(BJ)": 116.4, "r²SCAN-D4": 105.5, "ωB97M(2)": 129.3, "CCSD(T)": 130.4}, {"member": "AlMe2(NiPr2) (Z = Me)", "note": "In enthalpy the saddle lies below the separate products, so parting those takes more than this barrier.", "ωB97M-V": 130.2, "PBE0-D3(BJ)": 122.7, "r²SCAN-D4": 110.9, "ωB97M(2)": 133.1, "CCSD(T)": 134.3}, {"member": "AlCl2(NiPr2) (Z = Cl)", "note": "In enthalpy the saddle lies below the separate products, so parting those takes more than this barrier.", "ωB97M-V": 123.8, "PBE0-D3(BJ)": 116.1, "r²SCAN-D4": 105.7, "ωB97M(2)": 127.5, "CCSD(T)": 129.3}, {"member": "Al(NiPr2)3 (Z = NiPr2, diisopropylamido)", "ωB97M-V": 137.7, "PBE0-D3(BJ)": 133.1, "r²SCAN-D4": 120.3, "ωB97M(2)": 140.0}], "agreement": {"margin": 4.0, "all methods": {"on_each_member's_sign": {"agree": 4, "disagree": 0}, "on_each_pair's_order": {"agree": 4, "disagree": 0, "too_close_to_tell": 2}}, "PBE0-D3(BJ) against ωB97M-V": {"on_each_member's_sign": {"agree": 4, "disagree": 0}, "on_each_pair's_order": {"agree": 5, "disagree": 0, "too_close_to_tell": 1}, "mean_difference": -7.17, "mean_absolute_difference_as_percent_of_the_mean_size": 5.6, "mean_absolute_difference_in_changes_between_members_as_percent_of_their_mean_size": 28.1}, "r²SCAN-D4 against ωB97M-V": {"on_each_member's_sign": {"agree": 4, "disagree": 0}, "on_each_pair's_order": {"agree": 5, "disagree": 0, "too_close_to_tell": 1}, "mean_difference": -18.6, "mean_absolute_difference_as_percent_of_the_mean_size": 14.4, "mean_absolute_difference_in_changes_between_members_as_percent_of_their_mean_size": 18.0}, "ωB97M(2) against ωB97M-V": {"on_each_member's_sign": {"agree": 4, "disagree": 0}, "on_each_pair's_order": {"agree": 4, "disagree": 0, "too_close_to_tell": 2}, "mean_difference": 3.23, "mean_absolute_difference_as_percent_of_the_mean_size": 2.5, "mean_absolute_difference_in_changes_between_members_as_percent_of_their_mean_size": 12.7}, "CCSD(T) against ωB97M-V": {"on_each_member's_sign": {"agree": 3, "disagree": 0}, "on_each_pair's_order": {"agree": 1, "disagree": 0, "too_close_to_tell": 2}, "mean_difference": 4.9, "mean_absolute_difference_as_percent_of_the_mean_size": 3.9, "mean_absolute_difference_in_changes_between_members_as_percent_of_their_mean_size": 21.9}}}]}